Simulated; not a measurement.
{"material": "RhIn on AlN(0001)", "family": "contacts to nitride semiconductors", "design": {"semiconductor": "AlN", "face": "(0001)", "contact": "RhIn"}, "name": "RhIn on AlN(0001)", "semiconductor": "AlN", "semiconductor_face": "(0001)", "contact": "RhIn", "contact_structure": "relaxed from COD 1539275", "contact_space_group": "Pm-3m", "spin": "none, so any magnetic order is left out", "terminating_element": null, "segregated_element": null, "method": "Periodic cells of alternating semiconductor and contact, each with two interfaces and its own orientation of the contact, which takes the strain. The learned potential PET-MAD chose each cell's endings and arrangement. Our DFT code then relaxed all but the semiconductor's middle in r²SCAN (PAW, 480 eV). A barrier joins r²SCAN's Fermi level to the bulk's HSE06 band edges through the electrostatic potential in that middle, with spin–orbit coupling in the valence edge. It is the named face's, and the interface energy is the mean of that face's and the opposite one's. The interface energy is against the bulk semiconductor and the strained contact, whose strain energy is the learned potential's, at the chemical potentials given, which are in the middle of any range that is left free, and against the pure element for any added atoms. That with no reservoir has each cell at the potentials that favour it least, of those that the two crystals allow. A relaxation has settled once its forces are under 0.12 eV/Å and the next step promises under 0.03 eV, or once they are under 0.35 eV/Å and two steps have gained under 0.03 eV.", "check_against_measurements": {"summary": "This method failed its comparison with measurements on such contacts. Against published electron barriers of 13 contacts on GaN and AlN, it was 1.16 eV off (root mean square), though studies of n-type and p-type layers differ by more than that among themselves. Within one study, the difference between two contacts was 1.00 eV off, which is worse than the 0.42 eV of predicting none. AlGaN₂, BN, most compounds and interface energies are unchecked. That comparison came before the search was made to favour stoichiometric faces, and a rerun of most of its cases was still worse than predicting none. The calculated gaps of GaN and AlN are 3.15 and 5.61 eV, against a measured 3.43 (Liu et al., MRS Proceedings) and 6.02 (Physical Review B 82, 075208, 2010). So these values are this method's, and aren't known to be a real contact's.", "properties": {}}, "notes": ["with one cell, the barrier is that of the arrangement found, and another search could give a different one", "on this polar face the barrier is rough, as the potential's slope in the semiconductor's middle is followed in a straight line to the face", "every interface is clean and at 0 K; the search lets the outer 3 to 4 Å of each crystal mix, which for a reactive metal can take up most or all of the contact, as that may be only 11 Å thick", "the search is short and can miss the lowest arrangement, and the barriers have no image lowering or band bending", "the k-mesh is shifted to leave out the zone's centre, so states at a band's very edge aren't sampled; a negative barrier means that the Fermi level lies in the band, and its size is rough", "VASP supplied the band edges' small steps from the k-mesh to the true extrema, and the spin–orbit shift", "in choosing the cells, any more or less N than a stoichiometric face has was priced at whichever end of the semiconductor's range of chemical potentials favours it least", "the search could add or remove outer atoms, so the element that meets the contact needn't be the one that usually ends this face"], "electron_barrier_eV": 2.75, "hole_barrier_eV": 2.86, "hse06_band_gap_eV": 5.61, "interface_energy_J_per_m2": 2.02, "interface_energy_with_no_reservoir_J_per_m2": 2.3, "values_are": "means over the cells", "cells_without_a_result": 0, "barrier_standard_error_eV": 0.27, "barrier_standard_error_is": "from the 0.27 eV by which such a contact's cells usually scatter", "chemical_potentials_against_the_elements_eV": {"Al": -1.63, "N": -1.63, "Rh": -0.52, "In": -0.52}, "cells": [{"contact_face": "(110)", "contact_strains_percent": [6.0, -5.0], "area_angstrom2": 58.5, "formula": "Al63In25N63Rh21", "electron_barrier_eV": 2.75, "hole_barrier_eV": 2.86, "interface_energy_J_per_m2": 2.02, "rough_electron_barrier_at_the_opposite_face_eV": 3.3, "k_mesh": [6, 4, 1], "largest_force_eV_per_angstrom": 0.022, "relaxation_settled": true, "thickest_mixed_layer_angstrom": 0.0, "contact_atoms": 46, "contact_atoms_over_3.6_angstrom_from_the_semiconductors": 32, "structure_from_the_learned_potential": {"lattice_angstrom": [[0.0, 5.38, 0.0], [-10.871, -2.69, 0.0], [1.239, -1.454, 36.436]], "species": ["In", "In", "In", "In", "Rh", "Rh", "Rh", "Rh", "Rh", "In", "In", "In", "In", "In", "N", "N", "N", "N", "N", "N", "N", "Al", "Al", "Al", "Al", "Al", "Al", "Al", "N", "N", "N", "N", "N", "N", "N", "Al", "Al", "Al", "Al", "Al", "Al", "Al", "N", "N", "N", "N", "N", "N", "N", "Al", "Al", "Al", "Al", "Al", "Al", "Al", "N", "N", "N", "N", "N", "N", "N", "Al", "Al", "Al", "Al", "Al", "Al", "Al", "N", "N", "N", "N", "N", "N", "N", "Al", "Al", "Al", "Al", "Al", "Al", "Al", "N", "N", "N", "N", "N", "N", "N", "Al", "Al", "Al", "Al", "Al", "Al", "Al", "N", "N", "N", "N", "N", "N", "N", "Al", "Al", "Al", "Al", "Al", "Al", "Al", "N", "N", "N", "N", "N", "N", "N", "Al", "Al", "Al", "Al", "Al", "Al", "Al", "N", "N", "N", "N", "N", "N", "N", "Al", "Al", "Al", "Al", "Al", "Al", "Al", "Rh", "Rh", "Rh", "In", "Rh", "In", "In", "In", "Rh", "Rh", "Rh", "In", "In", "In", "Rh", "In", "In", "In", "In", "In", "Rh", "Rh", "Rh", "Rh", "In", "In", "In", "In", "Rh", "Rh", "Rh", "Rh"], "cartesian_positions_angstrom": [[-8.124, 1.12, -14.757], [-10.612, -1.125, -14.734], [-5.245, 3.107, -14.6], [-2.605, -0.423, -14.59], [-0.056, 4.207, -14.641], [-7.798, -1.526, -14.638], [-5.163, 0.425, -14.549], [-2.687, 2.26, -14.528], [-9.367, 0.03, -12.476], [-6.609, -0.141, -12.42], [-1.278, 2.796, -12.378], [-7.951, 2.628, -12.275], [-10.755, -2.661, -12.271], [-3.97, 1.319, -12.207], [-4.621, 2.605, -10.343], [-3.14, 0.069, -10.338], [-6.221, -0.047, -10.268], [-9.316, 0.0, -10.259], [-1.555, 2.731, -10.21], [-7.752, 2.667, -10.156], [-0.017, 0.021, -10.147], [-4.634, -0.95, -9.783], [-1.614, 4.534, -9.678], [-6.17, 1.761, -9.676], [-7.789, -0.896, -9.645], [-10.855, -0.854, -9.64], [-9.327, 1.757, -9.622], [-3.088, 1.802, -9.606], [-4.654, -0.918, -7.836], [-6.198, 1.779, -7.782], [-1.574, 4.497, -7.776], [-7.768, -0.899, -7.756], [-0.0, 1.81, -7.748], [-3.098, 1.794, -7.739], [-9.323, 1.787, -7.74], [-6.198, -0.016, -7.192], [-7.757, 2.68, -7.176], [-4.659, 2.691, -7.176], [-3.125, -0.008, -7.175], [-0.011, 0.008, -7.174], [-1.551, 2.706, -7.16], [-9.315, -0.002, -7.145], [-9.315, -0.003, -5.259], [-6.205, -0.005, -5.287], [-7.761, 2.685, -5.277], [-3.114, -0.003, -5.278], [-4.661, 2.692, -5.279], [-0.004, 0.0, -5.275], [-1.554, 2.694, -5.268], [-0.002, 1.792, -4.676], [-7.76, -0.901, -4.681], [-9.318, 1.794, -4.68], [-4.66, -0.899, -4.676], [-6.21, 1.788, -4.683], [-1.556, 4.486, -4.678], [-3.108, 1.793, -4.683], [0.0, 1.793, -2.781], [-7.765, -0.897, -2.781], [-9.318, 1.793, -2.781], [-4.659, -0.897, -2.781], [-6.212, 1.793, -2.781], [-1.553, 4.483, -2.781], [-3.106, 1.793, -2.781], [-9.318, 0.0, -2.193], [-6.212, 0.0, -2.193], [-7.765, 2.69, -2.193], [-3.106, 0.0, -2.193], [-4.659, 2.69, -2.193], [0.0, 0.0, -2.193], [-1.553, 2.69, -2.193], [-9.318, 0.0, -0.294], [-6.212, 0.0, -0.294], [-7.765, 2.69, -0.294], [-3.106, 0.0, -0.294], [-4.659, 2.69, -0.294], [0.0, 0.0, -0.294], [-1.553, 2.69, -0.294], [0.0, 1.793, 0.294], [-7.765, -0.897, 0.294], [-9.318, 1.793, 0.294], [-4.659, -0.897, 0.294], [-6.212, 1.793, 0.294], [-1.553, 4.483, 0.294], [-3.106, 1.793, 0.294], [0.0, 1.793, 2.193], [-7.765, -0.897, 2.193], [-9.318, 1.793, 2.193], [-4.659, -0.897, 2.193], [-6.212, 1.793, 2.193], [-1.553, 4.483, 2.193], [-3.106, 1.793, 2.193], [-9.318, 0.0, 2.781], [-6.212, 0.0, 2.781], [-7.765, 2.69, 2.781], [-3.106, 0.0, 2.781], [-4.659, 2.69, 2.781], [0.0, 0.0, 2.781], [-1.553, 2.69, 2.781], [-9.315, -0.002, 4.69], [-6.212, 0.0, 4.687], [-7.76, 2.689, 4.692], [-3.11, 0.003, 4.694], [-4.661, 2.689, 4.689], [0.002, 0.0, 4.681], [-1.555, 2.694, 4.682], [-0.005, 1.794, 5.252], [-7.758, -0.898, 5.269], [-9.316, 1.794, 5.259], [-4.666, -0.9, 5.269], [-6.208, 1.789, 5.274], [-1.552, 4.487, 5.259], [-3.107, 1.801, 5.267], [-0.012, 1.795, 7.156], [-1.547, 4.498, 7.167], [-9.318, 1.79, 7.171], [-3.099, 1.812, 7.182], [-4.671, -0.902, 7.182], [-7.757, -0.901, 7.19], [-6.205, 1.783, 7.196], [-9.332, -0.012, 7.708], [-3.115, 0.006, 7.713], [-7.763, 2.678, 7.742], [-10.864, -2.677, 7.74], [-1.541, 2.714, 7.746], [-4.657, 2.689, 7.772], [-6.207, -0.004, 7.785], [-3.132, 0.021, 9.609], [-9.356, -0.05, 9.622], [-10.837, 2.703, 9.665], [-7.784, 2.666, 9.67], [-1.528, 2.769, 9.683], [-4.638, 2.669, 9.704], [-6.222, -0.018, 9.74], [-3.029, 1.792, 10.218], [-7.82, -0.921, 10.218], [-9.32, 1.712, 10.227], [-1.571, 4.609, 10.246], [-4.624, -0.916, 10.335], [-6.224, 1.812, 10.343], [-0.033, 1.79, 10.356], [-1.499, 0.778, 12.614], [-9.311, 0.296, 12.606], [-6.723, 2.323, 12.83], [-6.66, -0.372, 12.813], [-4.042, 4.217, 12.832], [-9.52, 2.968, 12.831], [-1.279, 3.481, 12.83], [-4.111, 1.535, 12.844], [-10.844, 1.883, 15.064], [-8.127, -1.454, 15.082], [-2.667, 2.567, 15.096], [-8.137, 1.228, 15.016], [-10.836, -0.807, 15.006], [-2.668, -0.119, 15.035], [-5.394, 0.579, 15.137], [-5.397, 3.269, 15.072], [-6.764, -0.422, 17.304], [-4.035, 1.59, 17.312], [-9.494, 2.889, 17.282], [-1.321, 3.556, 17.298], [-6.759, 2.268, 17.301], [-4.028, 4.284, 17.316], [-9.497, 0.2, 17.292], [-1.325, 0.86, 17.306], [-5.367, 3.331, 19.544], [-2.681, -0.112, 19.558], [-8.131, 1.232, 19.513], [-10.883, -0.869, 19.547], [-5.384, 0.639, 19.557], [-2.684, 2.578, 19.52], [-8.132, -1.462, 19.48], [-10.859, 1.825, 19.558]]}, "structure_relaxed_in_r2scan": {"lattice_angstrom": [[0.0, 5.38, 0.0], [-10.871, -2.69, 0.0], [1.227, -1.458, 36.402]], "species": ["In", "In", "In", "In", "Rh", "Rh", "Rh", "Rh", "Rh", "In", "In", "In", "In", "In", "N", "N", "N", "N", "N", "N", "N", "Al", "Al", "Al", "Al", "Al", "Al", "Al", "N", "N", "N", "N", "N", "N", "N", "Al", "Al", "Al", "Al", "Al", "Al", "Al", "N", "N", "N", "N", "N", "N", "N", "Al", "Al", "Al", "Al", "Al", "Al", "Al", "N", "N", "N", "N", "N", "N", "N", "Al", "Al", "Al", "Al", "Al", "Al", "Al", "N", "N", "N", "N", "N", "N", "N", "Al", "Al", "Al", "Al", "Al", "Al", "Al", "N", "N", "N", "N", "N", "N", "N", "Al", "Al", "Al", "Al", "Al", "Al", "Al", "N", "N", "N", "N", "N", "N", "N", "Al", "Al", "Al", "Al", "Al", "Al", "Al", "N", "N", "N", "N", "N", "N", "N", "Al", "Al", "Al", "Al", "Al", "Al", "Al", "N", "N", "N", "N", "N", "N", "N", "Al", "Al", "Al", "Al", "Al", "Al", "Al", "Rh", "Rh", "Rh", "In", "Rh", "In", "In", "In", "Rh", "Rh", "Rh", "In", "In", "In", "Rh", "In", "In", "In", "In", "In", "Rh", "Rh", "Rh", "Rh", "In", "In", "In", "In", "Rh", "Rh", "Rh", "Rh"], "cartesian_positions_angstrom": [[-8.141, 1.137, -14.725], [-10.601, -1.134, -14.708], [-5.24, 3.126, -14.572], [-2.616, -0.43, -14.557], [-0.087, 4.201, -14.643], [-7.776, -1.509, -14.649], [-5.157, 0.446, -14.547], [-2.695, 2.248, -14.536], [-9.362, 0.012, -12.478], [-6.623, -0.125, -12.413], [-1.259, 2.807, -12.375], [-7.957, 2.638, -12.262], [-10.746, -2.646, -12.256], [-3.961, 1.331, -12.21], [-4.622, 2.609, -10.333], [-3.138, 0.07, -10.33], [-6.223, -0.043, -10.254], [-9.317, 0.002, -10.218], [-1.552, 2.734, -10.198], [-7.751, 2.674, -10.13], [-0.017, 0.021, -10.119], [-4.636, -0.944, -9.786], [-1.61, 4.535, -9.674], [-6.173, 1.765, -9.674], [-7.788, -0.894, -9.638], [-10.858, -0.853, -9.634], [-9.326, 1.762, -9.615], [-3.084, 1.806, -9.609], [-4.654, -0.916, -7.826], [-6.196, 1.78, -7.768], [-1.576, 4.496, -7.761], [-7.766, -0.896, -7.739], [-0.001, 1.81, -7.731], [-3.098, 1.795, -7.733], [-9.322, 1.79, -7.722], [-6.196, -0.014, -7.191], [-7.755, 2.682, -7.176], [-4.658, 2.692, -7.178], [-3.125, -0.006, -7.176], [-0.012, 0.008, -7.174], [-1.552, 2.706, -7.159], [-9.315, -0.001, -7.146], [-9.315, -0.002, -5.253], [-6.204, -0.004, -5.28], [-7.76, 2.686, -5.27], [-3.114, -0.001, -5.272], [-4.66, 2.694, -5.274], [-0.005, 0.001, -5.268], [-1.554, 2.695, -5.261], [-0.001, 1.794, -4.68], [-7.759, -0.9, -4.685], [-9.318, 1.795, -4.684], [-4.66, -0.898, -4.678], [-6.21, 1.789, -4.686], [-1.557, 4.487, -4.681], [-3.108, 1.794, -4.686], [0.0, 1.793, -2.781], [-7.765, -0.897, -2.781], [-9.318, 1.793, -2.781], [-4.659, -0.897, -2.781], [-6.212, 1.793, -2.781], [-1.553, 4.483, -2.781], [-3.106, 1.793, -2.781], [-9.318, 0.0, -2.193], [-6.212, 0.0, -2.193], [-7.765, 2.69, -2.193], [-3.106, 0.0, -2.193], [-4.659, 2.69, -2.193], [0.0, 0.0, -2.193], [-1.553, 2.69, -2.193], [-9.318, 0.0, -0.294], [-6.212, 0.0, -0.294], [-7.765, 2.69, -0.294], [-3.106, 0.0, -0.294], [-4.659, 2.69, -0.294], [0.0, 0.0, -0.294], [-1.553, 2.69, -0.294], [0.0, 1.793, 0.294], [-7.765, -0.897, 0.294], [-9.318, 1.793, 0.294], [-4.659, -0.897, 0.294], [-6.212, 1.793, 0.294], [-1.553, 4.483, 0.294], [-3.106, 1.793, 0.294], [0.0, 1.793, 2.193], [-7.765, -0.897, 2.193], [-9.318, 1.793, 2.193], [-4.659, -0.897, 2.193], [-6.212, 1.793, 2.193], [-1.553, 4.483, 2.193], [-3.106, 1.793, 2.193], [-9.318, 0.0, 2.781], [-6.212, 0.0, 2.781], [-7.765, 2.69, 2.781], [-3.106, 0.0, 2.781], [-4.659, 2.69, 2.781], [0.0, 0.0, 2.781], [-1.553, 2.69, 2.781], [-9.313, -0.004, 4.686], [-6.21, 0.0, 4.683], [-7.758, 2.688, 4.686], [-3.108, 0.002, 4.69], [-4.659, 2.688, 4.685], [0.003, -0.001, 4.675], [-1.554, 2.693, 4.678], [-0.004, 1.792, 5.257], [-7.755, -0.899, 5.274], [-9.315, 1.794, 5.26], [-4.664, -0.901, 5.274], [-6.206, 1.788, 5.28], [-1.549, 4.486, 5.264], [-3.105, 1.8, 5.274], [-0.011, 1.792, 7.151], [-1.543, 4.495, 7.163], [-9.315, 1.791, 7.157], [-3.097, 1.808, 7.18], [-4.668, -0.906, 7.177], [-7.752, -0.902, 7.185], [-6.203, 1.782, 7.19], [-9.33, -0.01, 7.712], [-3.112, -0.0, 7.726], [-7.762, 2.674, 7.756], [-10.858, -2.681, 7.755], [-1.538, 2.712, 7.76], [-4.655, 2.685, 7.79], [-6.2, -0.004, 7.802], [-3.13, 0.009, 9.603], [-9.351, -0.041, 9.596], [-10.834, 2.7, 9.663], [-7.786, 2.666, 9.664], [-1.527, 2.763, 9.681], [-4.64, 2.662, 9.707], [-6.214, -0.014, 9.739], [-3.029, 1.776, 10.213], [-7.819, -0.914, 10.187], [-9.318, 1.708, 10.256], [-1.568, 4.607, 10.26], [-4.618, -0.923, 10.36], [-6.232, 1.817, 10.368], [-0.019, 1.793, 10.351], [-1.54, 0.795, 12.615], [-9.36, 0.281, 12.666], [-6.751, 2.309, 12.853], [-6.697, -0.384, 12.823], [-4.067, 4.237, 12.863], [-9.545, 2.96, 12.852], [-1.31, 3.492, 12.848], [-4.147, 1.552, 12.852], [-10.875, 1.885, 15.102], [-8.143, -1.439, 15.122], [-2.699, 2.563, 15.115], [-8.149, 1.242, 15.026], [-10.854, -0.805, 14.993], [-2.692, -0.116, 15.036], [-5.412, 0.581, 15.162], [-5.427, 3.273, 15.074], [-6.774, -0.413, 17.319], [-4.058, 1.594, 17.319], [-9.516, 2.888, 17.295], [-1.339, 3.56, 17.302], [-6.788, 2.276, 17.311], [-4.042, 4.286, 17.312], [-9.514, 0.2, 17.294], [-1.345, 0.867, 17.295], [-5.379, 3.35, 19.532], [-2.695, -0.106, 19.542], [-8.147, 1.232, 19.521], [-10.901, -0.88, 19.532], [-5.387, 0.654, 19.567], [-2.693, 2.585, 19.515], [-8.156, -1.46, 19.474], [-10.888, 1.816, 19.566]]}}], "notes_on_the_results": {"notes": ["the search could add or remove atoms at the chemical potentials given, as if from a reservoir, and the interface energy includes what that gained; had the two crystals been their only source, with pure elements left over, the same cells would give 2.30 J/m², or less if those elements reacted in turn"]}, "run_times": ["structure search with the learned potential PET-MAD, 3 runs (166 to 217 atoms): 578 to 612 s each on 16 vCPUs (AMD EPYC).", "r²SCAN relaxation in our DFT code (172 atoms): 986 s on 16 vCPUs (Intel Xeon).", "r²SCAN single point in our DFT code (172 atoms): 1,323 s on 16 vCPUs (Intel Xeon)."]}